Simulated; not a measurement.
{"formula": "Mg3CdSe4", "space_group": "P-43m", "property": "Pockels effect", "method": {"name": "r²SCAN perturbation theory for χ⁽²⁾, the Raman tensors and the Born charges, and r²SCAN+rVV10 finite displacements for the vibrations at Γ, in a clamped cell at 0 K and at low optical frequency", "program": "The DFT code, with our own scripts for combining those by Veithen, Gonze and Ghosez's formula", "known_error": "In our tests on ten bulk crystals with gaps over 1.5 eV in r²SCAN, a main entry was typically 16% from the measured one and 0.6 to 1.3 times it, but three or four times off against films of AlN and GaN, and other entries were rougher."}, "notes": ["r is in Voigt's notation, with x, y and z along a, b and c. Symmetry gives the entries that aren't listed, and all change sign in the inverted crystal.", "Each largest value is over all polarisations of the light and directions of the field. The field's sense, which isn't given, is the one that makes r positive, and its parts' signs follow that.", "A field E changes the refractive index n by −n³rE/2.", "A direction in square brackets is a lattice vector's.", "The remaining notes are on the crystal's structure and ground state.", "The gap in r²SCAN+rVV10 is typically 20 to 30% too narrow, by our tests."], "structure": {"cell": {"a": 5.97}, "sites": [["Mg", "3c", 0, 0.5, 0.5], ["Cd", "1a", 0, 0, 0], ["Se", "4e", 0.2556, 0.2556, 0.2556]], "relaxed_in": "r²SCAN+rVV10", "starting_structure": "a calculated one, made by putting other elements into a structure from the Materials Project or the Crystallography Open Database and relaxing it with the learned potential PET-OMat"}, "values": {"largest_r_pm_per_V": 1.5, "largest_n3r_pm_per_V": 15.3, "largest_n3r_over_the_permittivity_along_the_field_pm_per_V": 2.1, "of_the_largest_r": {"light_polarised": "along [111]", "field": "along [111]", "electrons_part_pm_per_V": 1.51, "ions_part_pm_per_V": 0.0, "clamped_permittivity_along_the_field": 7.28, "vibrations_that_give_most": [{"frequency_cm-1": 58, "part_pm_per_V": 0.52, "kinetic_energy": "49% on Se, 39% on Cd and 12% on Mg"}, {"frequency_cm-1": 279, "part_pm_per_V": -0.29, "kinetic_energy": "76% on Mg and 24% on Se"}, {"frequency_cm-1": 175, "part_pm_per_V": -0.25, "kinetic_energy": "61% on Se and 38% on Cd"}]}, "r_pm_per_V": {"r41": -1.3}, "electrons_parts_pm_per_V": {"r41": -1.3}, "ions_parts_pm_per_V": {"r41": 0.0}, "refractive_index": 2.166}, "ground_state": {"method": "r²SCAN+rVV10", "program": "dft", "energy_above_hull_meV_per_atom": 19, "magnetic_order": "none"}, "notes_on_the_results": {"notes": ["The electrons' response keeps r²SCAN's own gap, which is about 2.7 eV on its k-mesh, though a mesh can miss the band edges. The cell is clamped, as above its acoustic resonances, so the part that a piezoelectric strain adds is left out.", "The product n³r is largest for about the same light and field as r.", "The ratio of n³r to the clamped permittivity along the field is largest for about the same light and field as r."]}, "run_times": {"this_property": ["r²SCAN DFPT Raman tensors and χ⁽²⁾ with their ground state (8 atoms, 4×4×4 k-mesh, 6×6×6 k-mesh for the density and further k-points of its own for the field's response): 2.5 min on 16 vCPUs (AMD EPYC).", "r²SCAN+rVV10 finite-difference Γ-point phonons with their ground state (8 atoms, 5×5×5 k-mesh): 26 s on 16 vCPUs (AMD EPYC).", "r²SCAN DFPT permittivity and Born charges with their ground state (8 atoms, 5×5×5 k-mesh, further k-points of its own for the field's response): 26 s on 4 vCPUs (Intel Xeon 6975P-C).", "Together these used 49 vCPU-minutes."]}}